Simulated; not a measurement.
{"formula": "Sr2CoSbO6", "space_group": "P2_1/c", "property": "orbital make-up of the electronic states", "method": {"name": "r²SCAN+U (U = 2.3 eV on Co), with Löwdin's projections of the states", "program": "our DFT code", "known_error": "In our tests on eleven compounds of Cr to Ni, VASP's U, which acts on other orbitals than our DFT code's, gave the d states 1 to 9 points more of the valence edge, in one made the lowest empty state another band's, and moved the d states' centre up by up to 0.4 eV and the anion's p down by up to 0.6 in the five where those were compared, while another choice of orbitals often changes a share by 10 to 60% of itself."}, "notes": ["Our DFT code projects the states on free atoms' orbitals, made orthogonal by Löwdin's method, and our own script averages over energy, so counts and shares are approximate.", "A shell's centre is the mean energy of the middle 80% of its filled states, over all its element's atoms, and its marks are the means around their 10% and 90% points. Its count includes its share of the bonds, so a formally empty shell has one too.", "What a shell has below the lowest energy that is counted, as in the 2s bands of N, O and F, is left out, so its count can be short.", "Energies are from the valence-band top, and states are counted down to −12 eV, or −17 for Sb 5s. A shell may have gaps between its marks, so its centre is a mean and needn't be a level. Weight in a distant band can pull a mark far out, and the centre too.", "The U lowers the filled states of the shell that it acts on and raises the empty ones, so these figures depend on its size.", "The shares of the highest filled and the lowest empty state are means over any states that are degenerate with them. Those within 0.3 eV can differ, since a flatter band nearby can outweigh that state.", "The rest of the states lies in shells that aren't named, such as most elements' outer s, or in no orbital, as between the atoms. Most metals' empty p shells aren't projected on, so their neighbours' counts and shares take in part of that weight.", "The empty d shell of Sr is projected on for the shares, and not for the counts.", "The d shell of Sr is wide enough to take in part of the neighbours' states, so its weight in the filled states can be too high.", "These states are calculated without spin–orbit coupling, which would split Sb 5p.", "The remaining notes are on the crystal's structure and ground state.", "In our tests on oxides, the gap in r²SCAN with a U missed measured ones by 0.5 eV on average, and was about as often too wide as too narrow.", "r²SCAN+U can choose the wrong magnetic order, or give one to a crystal that really has none."], "caution": "The crystal's structure or ground state is in some doubt; see the notes after the results.", "structure": {"cell": {"a": 5.679, "b": 5.649, "c": 9.551, "beta": 126.07}, "sites": [["Sr", "4e", 0.2517, 0.0101, 0.7502], ["Co", "2a", 0, 0, 0], ["Sb", "2d", 0.5, 0, 0.5], ["O", "4e", 0.1949, 0.0033, 0.2434], ["O", "4e", 0.2681, 0.7303, 0.0261], ["O", "4e", 0.2971, 0.2404, 0.026]], "relaxed_in": "r²SCAN+U (U = 2.3 eV on Co)", "starting_structure": "a calculated one from the Alexandria database"}, "values": {"filled_shells": {"Co 3d": {"electrons_per_atom": 6.7, "centre_eV": -4.85, "lower_mark_eV": -6.8, "upper_mark_eV": -1.3}, "Sb 5s": {"electrons_per_atom": 0.6, "centre_eV": -8.1, "lower_mark_eV": -8.6, "upper_mark_eV": -5.0}, "Sb 5p": {"electrons_per_atom": 1.0, "centre_eV": -4.62, "lower_mark_eV": -6.2, "upper_mark_eV": -2.0}, "O 2p": {"electrons_per_atom": 5.2, "centre_eV": -2.13, "lower_mark_eV": -5.4, "upper_mark_eV": -0.5}}, "shares_within_0.3_eV_of_the_valence_band_top_percent": {"O 2p": 88, "Co 3d": 8, "Sr 4d": 2, "the rest": 2}, "shares_within_0.3_eV_of_the_conduction_band_bottom_percent": {"Co 3d": 82, "O 2p": 15, "Sr 4d": 1, "the rest": 1}, "shares_of_the_highest_filled_state_percent": {"O 2p": 87, "Co 3d": 10, "the rest": 2}, "shares_of_the_lowest_empty_state_percent": {"Co 3d": 85, "O 2p": 11, "Sb 5p": 1, "Sr 4d": 1, "the rest": 2}}, "ground_state": {"method": "r²SCAN+U", "program": "our DFT code", "energy_above_hull_meV_per_atom": 5, "magnetic_order": "antiferromagnetic", "kind_of_order_is_decided_in_this_method": false}, "notes_on_the_results": {"notes": ["The remaining notes are on the crystal's structure and ground state.", "The electrons with a U may settle in several states, and this is the lowest that a search found in this cell."]}, "run_times": {"this_property": ["Our DFT code, r²SCAN+U single point with density of states, 2 runs (20 atoms, 100 k-points, 700-point k-mesh for the density of states, spin-polarised): 2.3 to 4.8 min each on 16 vCPUs (AMD EPYC).", "Of these, the runs added for the analysis of the shells (methods run: r²SCAN+U) used 37 vCPU-minutes.", "Of these, the runs added for the analysis of the band edges (methods run: r²SCAN+U) used 77 vCPU-minutes.", "A calculation may also rest on runs that weren't added for it."]}}